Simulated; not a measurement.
{"material": "amorphous Si₆₅Ta₁₃Y₁₂Al₁₀ oxide", "family": "silicate, aluminate and oxynitride glasses", "design": {"Al": 10, "Mg": 0, "Sr": 0, "La": 0, "Y": 12, "Sc": 0, "Ta": 13, "Ti": 0, "nitrogen": 0}, "nominal_atomic_percent": {"Si": 22.0, "Ta": 4.4, "Y": 4.06, "Al": 3.38, "O": 66.16}, "method": "A learned potential (a NEP fitted to r²SCAN) cooled 16 melts of about 401 atoms from 3861 K at 7 K/ps in LAMMPS. Anions were kept from pairing in the melts, and any percentage of N in the name is of the anions. The densities and neighbours are the potential's, at 300 K, over the 16 that stayed amorphous. The mean coordination counts the anions around a cation, which lie within 2.4 Å of Al, 2.1 Å of Si, 2.6 Å of Ta and 3 Å of Y. The neighbours are counted in the same way. The rest are means over small cells, which the potential quenched faster. r²SCAN in the DFT code relaxed the atoms without spin, in a cell whose volume the potential had set, and HSE06 was run on the result. A gap lies between a cell's highest filled and lowest empty levels at Γ, so tail and defect states count. The formation energy is from the elements' crystals and O₂ and N₂ molecules, with no correction. The quench is many orders of magnitude faster than any real melt's, and the glass has no hydrogen or pores, so a deposited film may be denser or lighter. This composition may crystallise or unmix when it is really melted.", "check_against_measurements": {"summary": "This method's density was compared with 56 measurements on bulk silicate, aluminate and oxynitride glasses, of which 23 were new after the potential's last refit. It was 4% low on average and 11% low at worst, in the only glass with Ta, and a change between two glasses was off by 3.7% (root mean square). Only one glass had Ti, and every one with nitrogen also had Mg, Sr, Sc, Y or La. The number density is the same quantity over the known mean mass, so it has the same errors. No deposited film was compared, and nor was any gap, formation energy or coordination number.", "properties": {"density": {"bar": "met", "least_change_taken_as_resolved": "8%"}, "number density": {"bar": "met", "least_change_taken_as_resolved": "8%"}}}, "density_g_per_cm3": {"mean": 3.271, "standard_error": 0.015}, "atoms_per_nm3": {"mean": 67.365, "standard_error": 0.29}, "mean_coordination": {"mean": 4.44, "standard_error": 0.01}, "formation_energy_ev_per_atom": {"mean": -3.026, "standard_error": 0.007}, "r2scan_gap_ev": {"mean": 3.975, "standard_error": 0.146}, "hse06_gap_ev": {"mean": 5.14, "standard_error": 0.162}, "each_glass_density_g_per_cm3": [3.27, 3.267, 3.33, 3.262, 3.229, 3.308, 3.293, 3.234, 3.285, 3.147, 3.239, 3.369, 3.16, 3.273, 3.349, 3.321], "neighbours": {"Al": {"O": {"number": 4.12, "distance_angstrom": 1.778}}, "Si": {"O": {"number": 4.001, "distance_angstrom": 1.628}}, "Ta": {"O": {"number": 5.181, "distance_angstrom": 1.965}}, "Y": {"O": {"number": 6.284, "distance_angstrom": 2.367}}}, "small_cells": {"asked": 6, "relaxed": 6, "with_hse06": 6, "whose_relaxation_ended_early": 0, "with_crystalline_order": 0}, "run_times": ["a learned potential's quench at 7 K/ps in LAMMPS, 4 melts to a run, 4 runs (399 to 402 atoms): 3,354 to 4,315 s each on 4 vCPUs (AMD EPYC).", "a learned potential's quench of 6 small cells in LAMMPS (80 atoms): 338 s on 4 vCPUs (AMD EPYC).", "r²SCAN relaxation, 6 runs (77 to 83 atoms): 47 to 110 s each on 16 vCPUs (Intel Xeon).", "r²SCAN single point, 6 runs (77 to 83 atoms): 8 to 23 s each on 16 vCPUs (Intel Xeon).", "HSE06 single point, 6 runs (77 to 83 atoms): 16 to 28 s each on 16 vCPUs (Intel Xeon)."]}